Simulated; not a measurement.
{"formula": "Sr2CoTeO6", "space_group": "P2_1/c", "property": "electric field gradients and quadrupole couplings", "method": {"name": "r²SCAN+U (U = 2.3 eV on Co)", "program": "dft", "known_error": "In our tests on 74 crystals, none a known magnet or with a U, 83 quadrupole couplings lay typically 10% from the measured ones, but small ones can be far off, and in four salts with nearly degenerate d orbitals Fe's Mössbauer splittings were mostly 1.6 to 3 times too large."}, "notes": ["The gradients are for atoms at rest. Vzz is the tensor's principal value of largest size. A coupling is the size of eQVzz/h, for the isotope's tabulated quadrupole moment Q (Stone, IAEA, INDC(NDS)-0833, 2021). A site's number counts its element's sites in the structure's order.", "Spin–orbit coupling is left out, which can move the gradients at and beside Te. In our tests it moved some heavy elements' by next to nothing, and Bi's in Bi₂Se₃ by over half.", "The remaining notes are on the crystal's structure and ground state.", "In our tests on oxides, the gap in r²SCAN with a U missed measured ones by 0.5 eV on average, and was about as often too wide as too narrow.", "r²SCAN+U can choose the wrong magnetic order, or give one to a crystal that really has none."], "caution": "The crystal's structure or ground state is in some doubt; see the notes after the results.", "values": {"sites": {"Sr": {"Vzz_1e21_V_per_m2": -3.96, "asymmetry": 0.53, "isotope": "87Sr", "quadrupole_coupling_size_MHz": 29.2, "highest_NQR_line_MHz": 4.76}, "Co": {"Vzz_1e21_V_per_m2": 8.71, "asymmetry": 0.1, "isotope": "59Co", "quadrupole_coupling_size_MHz": 88.5, "highest_NQR_line_MHz": 18.9}, "Te": {"Vzz_1e21_V_per_m2": 0.34, "asymmetry": 0.22}, "O1": {"Vzz_1e21_V_per_m2": 11.7, "asymmetry": 0.08, "isotope": "17O", "quadrupole_coupling_size_MHz": 7.24, "highest_NQR_line_MHz": 2.17}, "O2": {"Vzz_1e21_V_per_m2": 11.8, "asymmetry": 0.07, "isotope": "17O", "quadrupole_coupling_size_MHz": 7.29, "highest_NQR_line_MHz": 2.19}, "O3": {"Vzz_1e21_V_per_m2": 11.8, "asymmetry": 0.07, "isotope": "17O", "quadrupole_coupling_size_MHz": 7.28, "highest_NQR_line_MHz": 2.18}}}, "structure": {"cell": {"a": 5.655, "b": 5.623, "c": 9.742, "beta": 125.37}, "sites": [["Sr", "4e", 0.2533, 0.0152, 0.7503], ["Co", "2a", 0, 0, 0], ["Te", "2d", 0.5, 0, 0.5], ["O", "4e", 0.2046, 0.0064, 0.2609], ["O", "4e", 0.2689, 0.7173, 0.0293], ["O", "4e", 0.3145, 0.2373, 0.0295]], "relaxed_in": "r²SCAN+U (U = 2.3 eV on Co)", "starting_structure": "a calculated one from the Materials Project"}, "ground_state": {"method": "r²SCAN+U", "program": "dft", "energy_above_hull_meV_per_atom": 0, "magnetic_order": "antiferromagnetic"}, "notes_on_the_results": {"notes": ["By Löwdin's projections, Co's d orbitals hold 7.20 electrons, and dxy + dx²−y² − (dxz + dyz)/2 − dz² is +0.32, with z along the axis of Vzz. These counts move charge from anions to cations, so they compare only between sites with like neighbours, and to about 0.03 electron. A positive imbalance makes Vzz more positive, but uneven p orbitals, which aren't counted, often outweigh it.", "The gradients are those of the magnetic state, whose order, uneven filling of the orbitals or slight distortion can give a site a gradient or an asymmetry that the structure's symmetry forbids. Where it makes a site's atoms differ, the largest is given. Vzz runs from +0.31 to +0.34 at Te. An NQR line leaves out the hyperfine field of that order, which would split it.", "The remaining notes are on the crystal's structure and ground state.", "The electrons with a U may settle in several states, and this is the lowest that a search found in this cell."]}, "run_times": {"this_property": ["r²SCAN+U single point with electric field gradients (40 atoms, 96 k-points, spin-polarised): 2.9 min on 16 vCPUs (Intel Xeon).", "r²SCAN+U single point (40 atoms, 96 k-points, spin-polarised): 2.5 min on 16 vCPUs (Intel Xeon).", "Together these used 85 vCPU-minutes."]}}